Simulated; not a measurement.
{"formula": "Mg(OH)F", "space_group": "Pnma", "property": "spin–orbit splittings at the band edges", "method": {"name": "r²SCAN with spin–orbit coupling", "program": "dft", "known_error": "In our tests on 11 semiconductors with no atom heavier than tellurium, r²SCAN's split-off energies were typically 5% under the measured ones (in Carrier and Wei, arXiv:cond-mat/0403409), while its gaps are usually too narrow, and its spin splittings have had only one test against measurement (Sakano et al., arXiv:1205.3005)."}, "notes": ["The bands, and so the gap, were made self-consistent with spin–orbit coupling, with no atom moved.", "The crystal has an inversion, which with time reversal keeps every level twofold, so no band's spins are split.", "The remaining notes are on the crystal's structure and ground state.", "The gap in r²SCAN is typically 20 to 30% too narrow, by our tests."], "values": {"r²SCAN_gap_without_the_coupling_eV": 5.73, "r²SCAN_gap_with_the_coupling_eV": 5.73, "valence_top_at": "Γ", "conduction_bottom_at": "Γ", "valence_spin_splitting_meV": 0, "valence_spin_splitting_coefficient_α_eV_Å": 0, "conduction_spin_splitting_meV": 0, "conduction_spin_splitting_coefficient_α_eV_Å": 0}, "structure": {"cell": {"a": 10.104, "b": 3.083, "c": 4.614}, "sites": [["Mg", "4c", 0.1321, 0.25, 0.0072], ["O", "4c", 0.4528, 0.25, 0.2823], ["H", "4c", 0.4349, 0.25, 0.0777], ["F", "4c", 0.2923, 0.25, 0.7474]], "relaxed_in": "r²SCAN", "starting_structure": "a measured one from the Crystallography Open Database"}, "ground_state": {"method": "r²SCAN", "program": "dft", "energy_above_hull_meV_per_atom": 0, "magnetic_order": "none"}, "notes_on_the_results": {"notes": ["Without the coupling, neither edge is a threefold level that lies clear of the other bands, so no split-off energy is given."]}, "run_times": {"this_property": ["r²SCAN+SOC single point with band energies (16 atoms, 64 k-points, with a search for the band edges over many further k-points): 8 s on 16 vCPUs (AMD EPYC)."]}}